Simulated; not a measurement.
{"title": "Co-reactant's ligand exchange, on β-Si₃N₄(0001) with 6.0 NH₂ and 6.0 NH per nm²: first MoCl₅ binds at N–H and loses Cl as HCl; and in this step NH₃ replaces the grafted group's Cl with NH₂, releasing HCl", "sort": "co-reactant's ligand exchange", "process": "Steps of this sort occur in a co-reactant's half-cycle of atomic layer deposition. These molecules and this surface are one of many combinations that were calculated for comparison, and need not be a working process.", "equation": "N–MoCl₄* + NH₃ → N–MoCl₃(NH₂)* + HCl", "notation": "A star marks what is bound to the surface. The atoms before a grafted atom count the surface's hydrogens that its ligands have taken, and it may be bonded to more.", "surface": "β-Si₃N₄(0001) with 6.0 NH₂ and 6.0 NH per nm², carrying the product of N–H* + MoCl₅ → N–MoCl₄* + HCl. Its Mo atom is bonded to one N of the face's own. Beyond those equations, a proton has moved between the face's own groups, making an NH₂ bonded to two Si", "molecules": ["MoCl₅, molybdenum pentachloride", "NH₃, ammonia", "HCl, hydrogen chloride"], "series": [{"series": "on several surfaces: first MoCl₅ binds at X–H and loses Cl as HCl; and in this step NH₃ replaces the grafted group's Cl with NH₂, releasing HCl", "what_changes": "the surface", "here": "β-Si₃N₄(0001) with 6.0 NH₂ and 6.0 NH per nm²"}, {"series": "on β-Si₃N₄(0001) with 6.0 NH₂ and 6.0 NH per nm²: first MCl₅ binds at N–H and loses Cl as HCl; and in this step NH₃ replaces the grafted group's Cl with NH₂, releasing HCl", "what_changes": "the central atom M", "here": "Mo"}, {"series": "on β-Si₃N₄(0001) with 6.0 NH₂ and 6.0 NH per nm²: first a precursor of Mo binds at N–H and loses Cl as HCl; and in this step NH₃ replaces the grafted group's Cl with NH₂, releasing HCl", "what_changes": "the rest of the precursor", "here": "MoCl₅"}, {"series": "on β-Si₃N₄(0001) with 6.0 NH₂ and 6.0 NH per nm²: first MoCl₅ binds at N–H and loses Cl as HCl; and in this step HY replaces the grafted group's Cl with Y, releasing HCl", "what_changes": "the molecule HY", "here": "NH₃"}, {"series": "on β-Si₃N₄(0001) with 6.0 NH₂ and 6.0 NH per nm²: first MoCl₅ binds at N–H and loses Cl as HCl; and in this step NH₃ replaces the grafted group's Cl with NH₂, releasing HCl, with or without a helper, whose own adsorption counts in energies from the gas", "what_changes": "the helping molecule", "here": "none"}], "method": {"slab": "The slab was cut from the bulk crystal, with five atomic planes. Its lowest layers are held at the bulk's places, and their cut bonds are capped with H. Its top was annealed with the learned potential PET-MAD-S 1.6, and r²SCAN+rVV10 then chose among several forms. The cell has r²SCAN+rVV10's own lattice constants. The crystal's own narrow channels run straight through the slab, to its held back. For this record DFT relaxed all but the 60 held atoms of the slab's 163 (MoSi₄₅N₆₉H₄₄Cl₄), in a periodic cell of 13.16 by 13.16 Å at 120° (1.50 nm²) that is 25 Å high.", "dft": "Plane-wave PAW DFT in our DFT code, with a cutoff of 510 eV (around which the plane waves fade out), the Γ point alone, Gaussian smearing of 0.01 eV and a dipole correction. Each gas is one molecule in a box, at the same cutoff. Structures were converged on r²SCAN+rVV10's own forces, to 0.03 eV/Å unless a doubt says otherwise, by our optimiser, in which a learned potential only chooses the next point. Each energy is then a single point with a search for lower electronic states, magnetic ones included. The values in HSE06-D3(BJ), rev-vdW-DF2, RPBE and ωB97M-V are such single points on r²SCAN+rVV10's structures, and not those methods' own minima or saddles. RPBE has no dispersion term, so can put a state that dispersion binds, as it does a large adsorbed molecule, far too high.", "search": "Paths were searched with the potential PET-MAD (PET-MAD-S 1.6, learned from r²SCAN without spin), with D3(BJ) added. From 16 choices of reacting atoms it relaxed 203 poses with the bonds half made, tried to climb from 36 of them to saddles, and drove the bonds from 20 other starts, and found 34 paths, repeats included. The choices were of these sorts: at the grafted Mo, with the molecule's hydrogen going straight to the Cl; at the grafted Mo, with the proton brought to an NH bonded to two Si; at the grafted Mo, with the proton brought to an NH₂ bonded to one Si. A second learned potential made 154 further searches for saddles and relaxed 200 poses of the adsorbed gas. The path that is given began as the second potential's proposal. 10 of the lowest paths were then tried in DFT. The record gives one that runs downhill from the gas if there is one, and otherwise the lowest, preferring those without side reactions. Each saddle has a negative curvature in DFT, and was followed down on both sides. A lower path, or another reaction altogether, may exist. Any barrier between the gas and the path's start wasn't searched for in DFT.", "zero_point_terms": "They are harmonic, from the vibrations of 10 atoms at and around the reacting bonds, with all the others held. Each is for r²SCAN+rVV10's own states, and needn't suit a method whose value is between others. "}, "known_errors": ["This sort of step missed our check against measurements. Against 4 measured apparent activation energies, of silanes with silica's OH and of water with Al–CH₃, with zero-point terms added, r²SCAN+rVV10 was off by 0.27 eV on average (31% of their mean size), and too low in 2. On the same structures the error was 0.26 eV (30%) in HSE06-D3(BJ), 0.28 eV (33%) in rev-vdW-DF2, 0.48 eV (56%) in RPBE. Of 5 differences over 0.3 eV between those cases, r²SCAN+rVV10 had the right sign in 3, and was off by 0.45 eV (55%) on average. One reference was measured in supercritical CO₂, and one is our slope through two measured rates. No barrier of a metal precursor, or on a nitride, was checked. As a rough test of energies, one molecule's ligand exchanges in r²SCAN+rVV10 released this share of a whole cycle's measured heat, which includes the film's condensation: 72% for Al₂O₃.", "In 97 random steps of this kind, searched with one potential, a second search with twice the tries found a path more than 0.1 eV lower, or one with no barrier, in 16, where barriers averaged 0.9 eV. Three slower ones hadn't ended, and neither search can find a mechanism that wasn't among its routes.", "On our structures, mostly of non-metals, VASP's single points repeated 133 of r²SCAN+rVV10's barriers to 0.008 eV on average (1% of their mean size), and 159 reaction energies to 0.012 eV (1%). A finer k-mesh moved such values by under 0.01 eV on average (under 1%), and by 0.17 eV at most.", "Energies are electronic ones, extrapolated to no smearing, with no zero-point, thermal or entropy terms and no spin–orbit coupling. They hold for this slab and coverage, and the slab's size wasn't varied for this case."], "doubts": ["Some of these results are doubtful; see the notes after them."], "reacting_bonds": {"site_and_mechanism": "at the grafted Mo, with the molecule's hydrogen going straight to the Cl", "bonds_to_form": ["Mo159–N164"], "bonds_to_break": ["N164–H165", "Mo159–Cl161"], "pairs_that_the_search_drew_together": ["H165–Cl161"]}, "outcome": "Two saddles were found on the path. The path's largest rise is from the path's start to the products apart.", "values": [{"quantity": "barrier", "definition": "The energy of saddle 2 less that of the path's start. It's the path's largest rise from a minimum to a later saddle.", "eV": {"r²SCAN+rVV10": 1.37, "HSE06-D3(BJ)": 1.33, "rev-vdW-DF2": 1.29, "RPBE": 1.09, "ωB97M-V": 1.38}, "agreement": "The slab's 4 methods with dispersion span 0.09 eV, or 7% of r²SCAN+rVV10's value.", "zero_point_term_to_add_eV": {"r²SCAN+rVV10": -0.16}}, {"quantity": "saddle's energy from the gas", "definition": "The energy of saddle 2 less that of the reactants apart. It's negative where the saddle lies below the gas's level.", "eV": {"r²SCAN+rVV10": 0.46, "HSE06-D3(BJ)": 0.49, "rev-vdW-DF2": 0.48, "RPBE": 0.74, "ωB97M-V": 0.47}, "agreement": "The slab's 4 methods with dispersion agree on the sign, and span 0.03 eV, or 7% of r²SCAN+rVV10's value. RPBE, without dispersion, has the same sign as r²SCAN+rVV10.", "zero_point_term_to_add_eV": {"r²SCAN+rVV10": -0.04}}, {"quantity": "reverse barrier, with further reactions", "definition": "The energy of saddle 2 less that of the path's end. It's the largest such rise on the way back from the path's end. It isn't that of the equation as written, since other bonds have changed too (in the path's end, N142–H165 formed).", "eV": {"r²SCAN+rVV10": 0.51, "HSE06-D3(BJ)": 0.53, "rev-vdW-DF2": 0.49, "RPBE": 0.3, "ωB97M-V": 0.35}, "agreement": "The slab's 4 methods with dispersion span 0.18 eV, or 35% of r²SCAN+rVV10's value.", "zero_point_term_to_add_eV": {"r²SCAN+rVV10": -0.1}}, {"quantity": "largest rise", "definition": "Each method's own largest rise from one state to a later one, between the reactants and the products, among the states that it calculated. In r²SCAN+rVV10 it's from the path's start to the products apart.", "eV": {"r²SCAN+rVV10": 1.59, "HSE06-D3(BJ)": 1.55, "rev-vdW-DF2": 1.45, "RPBE": 1.09, "ωB97M-V": 1.59}, "agreement": "The slab's 4 methods with dispersion span 0.14 eV, or 9% of r²SCAN+rVV10's value.", "zero_point_term_to_add_eV": {"r²SCAN+rVV10": -0.19}}, {"quantity": "adsorption energy", "definition": "The energy of the path's start less that of the reactants apart. It's negative where the gas binds, before it reacts. Only places near the reacting sites were searched.", "eV": {"r²SCAN+rVV10": -0.91, "HSE06-D3(BJ)": -0.83, "rev-vdW-DF2": -0.8, "RPBE": -0.36, "ωB97M-V": -0.91}, "agreement": "The slab's 4 methods with dispersion agree on the sign, and span 0.11 eV, or 12% of r²SCAN+rVV10's value. RPBE, without dispersion, has the same sign as r²SCAN+rVV10.", "zero_point_term_to_add_eV": {"r²SCAN+rVV10": 0.12}}, {"quantity": "reaction energy", "definition": "The energy of the products apart less that of the reactants apart. It's negative where the step releases energy. The surface after was relaxed from this path's end, and may not be in its lowest form.", "eV": {"r²SCAN+rVV10": 0.69, "HSE06-D3(BJ)": 0.71, "rev-vdW-DF2": 0.65, "RPBE": 0.63, "ωB97M-V": 0.68}, "agreement": "The slab's 4 methods with dispersion agree on the sign, and span 0.06 eV, or 9% of r²SCAN+rVV10's value. RPBE, without dispersion, has the same sign as r²SCAN+rVV10.", "zero_point_term_to_add_eV": {"r²SCAN+rVV10": -0.07}}, {"quantity": "reaction energy before anything leaves, with further reactions", "definition": "The energy of the path's end less that of the reactants apart. At the path's end the acid is a salt, with its proton on N142, 1.8 Å from the halide. It isn't that of the equation as written, since other bonds have changed too (in the path's end, N142–H165 formed).", "eV": {"r²SCAN+rVV10": -0.04, "HSE06-D3(BJ)": -0.03, "rev-vdW-DF2": -0.01, "RPBE": 0.44, "ωB97M-V": 0.12}, "agreement": "The slab's 4 methods with dispersion disagree on the sign, and span 0.16 eV. RPBE, without dispersion, has the opposite sign to r²SCAN+rVV10.", "zero_point_term_to_add_eV": {"r²SCAN+rVV10": 0.06}}, {"quantity": "desorption energy of what leaves, with further reactions", "definition": "The energy of the products apart less that of the path's end. It includes the surface's relaxation afterwards, and no barrier to it was searched for. At the path's end the acid is a salt, with its proton on N142, 1.8 Å from the halide. It isn't that of the equation as written, since other bonds have changed too (in the path's end, N142–H165 formed).", "eV": {"r²SCAN+rVV10": 0.73, "HSE06-D3(BJ)": 0.75, "rev-vdW-DF2": 0.66, "RPBE": 0.19, "ωB97M-V": 0.55}, "agreement": "The slab's 4 methods with dispersion agree on the sign, and span 0.20 eV, or 27% of r²SCAN+rVV10's value. RPBE, without dispersion, has the same sign as r²SCAN+rVV10.", "zero_point_term_to_add_eV": {"r²SCAN+rVV10": -0.13}}], "rate_constants": {"about": "log₁₀ of rates in s⁻¹ over one saddle at one site, by harmonic transition-state theory. Each takes its method's energies, and r²SCAN+rVV10's quantum vibrations of the atoms that the zero-point terms cover, with those under 50 cm⁻¹ raised to that. The spread is that of the methods with dispersion. It isn't the whole error, since tunnelling, other paths, anharmonic motion and the other atoms' entropy are left out. None is given where a barrier is too low for the theory, or from a molecule that the method binds by under 3kT. They haven't been checked against measurements, and aren't rates of growth or etching.", "tables": [{"of": "From the gas over saddle 2. It's for a free site and an ideal gas at 1 Torr, and holds while adsorbed molecules mostly desorb again. None is given where they would mostly fill the site. The products lie above this saddle, so the whole step can be far slower.", "rates": [{"celsius": 100, "log10_per_second": {"r²SCAN+rVV10": null, "HSE06-D3(BJ)": -3.0, "rev-vdW-DF2": -2.9, "RPBE": -6.3, "ωB97M-V": null}}, {"celsius": 200, "log10_per_second": {"r²SCAN+rVV10": -1.4, "HSE06-D3(BJ)": -1.7, "rev-vdW-DF2": -1.6, "RPBE": -4.3, "ωB97M-V": -1.5}, "spread_in_decades": 0.3}, {"celsius": 300, "log10_per_second": {"r²SCAN+rVV10": -0.5, "HSE06-D3(BJ)": -0.8, "rev-vdW-DF2": -0.7, "RPBE": -2.9, "ωB97M-V": -0.6}, "spread_in_decades": 0.3}, {"celsius": 400, "log10_per_second": {"r²SCAN+rVV10": 0.1, "HSE06-D3(BJ)": -0.1, "rev-vdW-DF2": 0.0, "RPBE": -1.9, "ωB97M-V": 0.0}, "spread_in_decades": 0.2}]}, {"of": "From the path's start over saddle 2. The molecule can desorb instead, so this doesn't rank gases by how readily they react. The products lie above this saddle, so the whole step can be far slower.", "rates": [{"celsius": 100, "log10_per_second": {"r²SCAN+rVV10": -3.2, "HSE06-D3(BJ)": -2.7, "rev-vdW-DF2": -2.1, "RPBE": 0.5, "ωB97M-V": -3.4}, "spread_in_decades": 1.3}, {"celsius": 200, "log10_per_second": {"r²SCAN+rVV10": 0.3, "HSE06-D3(BJ)": 0.8, "rev-vdW-DF2": 1.2, "RPBE": 3.2, "ωB97M-V": 0.1}, "spread_in_decades": 1.1}, {"celsius": 300, "log10_per_second": {"r²SCAN+rVV10": 2.6, "HSE06-D3(BJ)": 3.0, "rev-vdW-DF2": 3.4, "RPBE": 5.1, "ωB97M-V": 2.5}, "spread_in_decades": 0.9}, {"celsius": 400, "log10_per_second": {"r²SCAN+rVV10": 4.3, "HSE06-D3(BJ)": 4.6, "rev-vdW-DF2": 4.9, "RPBE": 6.3, "ωB97M-V": 4.2}, "spread_in_decades": 0.7}]}]}, "notes": ["A separate search over sites and conformers found no product of this equation alone that lies more than 0.05 eV below this path's."], "states": {"about": "All of these are r²SCAN+rVV10's, unless a key names another method. An atom's number is its place in the cell, and a bonded neighbour is any atom within about 1.3 times the sum of the covalent radii, which at a saddle can be a mere contact. Energies count from the surface before the step, with any arriving gas far away. An imaginary wavenumber is from DFT's curvature along a direction that the optimiser's model gave, so its size is a lower limit. Stiff vibrations are the harmonic ones above 1300 cm⁻¹, of the atoms around the reacting bonds alone. Atoms' moments are Hirshfeld's. A slab's gap and edges are those of the whole thin slab at its k-points, surface states and underside included, so they aren't the material's own. Where a molecule has no bound empty level, its LUMO is a state of its box. The dipole is the whole cell's, and is positive where its positive end is on top.", "in_order": [{"state": "the surface before the step", "is": "a minimum", "lengths_Å": {"Mo159–Cl161": 2.36}, "bonded_neighbours_Å": {"Mo159": "N151 1.72, Cl163 2.34, Cl160 2.35, Cl161 2.36, Cl162 2.38", "Cl161": "Mo159 2.36"}, "bader_charges_e": {"Mo159": 2.09, "Cl161": -0.59}, "moments_muB": {"cell": 1.0, "Mo159": 0.84}, "gap_eV": {"r²SCAN+rVV10": 1.89, "HSE06-D3(BJ)": 3.07}, "band_edges_from_the_vacuum_eV": {"r²SCAN+rVV10": {"highest_filled": -5.71, "lowest_empty": -3.83}, "HSE06-D3(BJ)": {"highest_filled": -6.57, "lowest_empty": -3.5}}, "dipole_e_Å": -0.96}, {"state": "the arriving gas", "is": "a molecule of NH₃", "lengths_Å": {"N164–H165": 1.01}, "stiff_vibrations_per_cm": [1669, 1671, 3472, 3592, 3593], "bonded_neighbours_Å": {"N164": "H166 1.01, H165 1.01, H167 1.01", "H165": "N164 1.01"}, "bader_charges_e": {"N164": -1.05, "H165": 0.35}, "homo_lumo_gap_eV": {"r²SCAN+rVV10": 6.23, "HSE06-D3(BJ)": 6.76}}, {"state": "the path's start", "is": "a minimum", "energy_eV": -0.91, "lengths_Å": {"Mo159–N164": 2.4, "N164–H165": 1.01, "Mo159–Cl161": 2.4, "H165–Cl161": 2.71}, "stiff_vibrations_per_cm": [1634, 1651, 3461, 3590, 3594], "bonded_neighbours_Å": {"Mo159": "N151 1.74, N164 2.40, Cl163 2.38, Cl160 2.38, Cl162 2.40, Cl161 2.40", "Cl161": "Mo159 2.40", "N164": "H167 1.01, H166 1.01, H165 1.01, Mo159 2.40", "H165": "N164 1.01"}, "bader_charges_e": {"Mo159": 2.15, "Cl161": -0.62, "N164": -1.11, "H165": 0.4, "sum over the atoms from the gas": 0.09}, "moments_muB": {"cell": 1.0, "Mo159": 0.87}, "gap_eV": {"r²SCAN+rVV10": 1.88, "HSE06-D3(BJ)": 3.09}, "dipole_e_Å": -0.26}, {"state": "saddle 1", "is": "a saddle", "energy_eV": 0.12, "lengths_Å": {"Mo159–N164": 2.23, "N164–H165": 1.05, "Mo159–Cl161": 3.7, "H165–Cl161": 1.95}, "angles_deg": {"H165–N164–Mo159": 104, "Cl161–Mo159–N164": 53}, "imaginary_wavenumber_per_cm": 96, "stiff_vibrations_per_cm": [1589, 1622, 2848, 3492, 3582], "bonded_neighbours_Å": {"Mo159": "N151 1.73, N164 2.23, Cl162 2.30, Cl160 2.35, Cl163 2.36", "Cl161": "none", "N164": "H166 1.01, H167 1.01, H165 1.05, Mo159 2.23", "H165": "N164 1.05"}, "bader_charges_e": {"Mo159": 2.11, "Cl161": -0.77, "N164": -1.19, "H165": 0.49}, "moments_muB": {"cell": 1.0, "Mo159": 0.86}, "gap_eV": {"r²SCAN+rVV10": 1.89, "HSE06-D3(BJ)": 2.88}, "dipole_e_Å": -0.4}, {"state": "intermediate 1", "is": "a minimum", "energy_eV": -0.25, "lengths_Å": {"Mo159–N164": 2.18, "N164–H165": 1.03, "Mo159–Cl161": 5.08, "H165–Cl161": 2.27}}, {"state": "saddle 2", "is": "a saddle", "energy_eV": 0.46, "lengths_Å": {"Mo159–N164": 2.0, "N164–H165": 2.4, "Mo159–Cl161": 5.31, "H165–Cl161": 1.29}, "angles_deg": {"H165–N164–Mo159": 143, "Cl161–Mo159–N164": 20}, "imaginary_wavenumber_per_cm": 238, "stiff_vibrations_per_cm": [1524, 2790, 3474, 3576], "bonded_neighbours_Å": {"Mo159": "N151 1.74, N164 2.00, Cl163 2.36, Cl162 2.37, Cl160 2.38", "Cl161": "H165 1.29", "N164": "H167 1.01, H166 1.01, Mo159 2.00", "H165": "Cl161 1.29"}, "bader_charges_e": {"Mo159": 2.14, "Cl161": -0.34, "N164": -1.21, "H165": 0.32}, "moments_muB": {"cell": 1.0, "Mo159": 0.86}, "gap_eV": {"r²SCAN+rVV10": 1.99, "HSE06-D3(BJ)": 3.19}, "dipole_e_Å": -0.71}, {"state": "the path's end", "is": "a minimum", "energy_eV": -0.04, "lengths_Å": {"Mo159–N164": 1.95, "N164–H165": 3.14, "Mo159–Cl161": 5.08, "H165–Cl161": 1.82}, "stiff_vibrations_per_cm": [1535, 2032, 3439, 3572], "bonded_neighbours_Å": {"Mo159": "N151 1.76, N164 1.95, Cl160 2.36, Cl163 2.38, Cl162 2.38", "Cl161": "none", "N164": "H166 1.01, H167 1.02, Mo159 1.95", "H165": "N142 1.11"}, "bader_charges_e": {"Mo159": 2.16, "Cl161": -0.75, "N164": -1.21, "H165": 0.5}, "moments_muB": {"cell": 1.0, "Mo159": 0.86}, "gap_eV": {"r²SCAN+rVV10": 1.97, "HSE06-D3(BJ)": 3.17}, "dipole_e_Å": -1.28, "other_bonds_since_the_reactants": "N142–H165 formed"}, {"state": "the surface after the step", "is": "a minimum", "lengths_Å": {"Mo159–N164": 1.96}, "stiff_vibrations_per_cm": [1521, 3494, 3605], "bonded_neighbours_Å": {"Mo159": "N151 1.75, N164 1.96, Cl163 2.37, Cl162 2.37, Cl160 2.38", "N164": "H167 1.01, H166 1.01, Mo159 1.96"}, "bader_charges_e": {"Mo159": 2.15, "N164": -1.2}, "moments_muB": {"cell": 1.0, "Mo159": 0.86}, "gap_eV": {"r²SCAN+rVV10": 2.0, "HSE06-D3(BJ)": 3.2}, "band_edges_from_the_vacuum_eV": {"r²SCAN+rVV10": {"highest_filled": -5.36, "lowest_empty": -3.36}, "HSE06-D3(BJ)": {"highest_filled": -6.22, "lowest_empty": -3.01}}, "dipole_e_Å": -0.61}, {"state": "the leaving gas", "is": "a molecule of HCl", "lengths_Å": {"H165–Cl161": 1.28}, "stiff_vibrations_per_cm": [2970], "bonded_neighbours_Å": {"Cl161": "H165 1.28", "H165": "Cl161 1.28"}, "bader_charges_e": {"Cl161": -0.29, "H165": 0.29}, "homo_lumo_gap_eV": {"r²SCAN+rVV10": 7.77, "HSE06-D3(BJ)": 8.29}}]}, "structures": {"about": "Positions in Å of the reacting groups and the atoms that hold them, with the vacuum along +z. The slab is periodic in its plane, so two bonded atoms may be printed a cell apart. The minima and saddles are r²SCAN+rVV10's.", "the path's start": "N142 4.32 4.94 14.43; N151 0.25 5.21 14.50; Mo159 0.05 5.15 16.23; Cl160 -1.05 3.05 16.50; Cl161 2.10 4.02 16.76; Cl162 -2.09 6.19 16.59; Cl163 1.07 7.20 16.86; N164 -0.12 5.02 18.63; H165 0.67 4.51 19.00; H166 -0.12 5.96 19.02; H167 -0.98 4.55 18.90", "saddle 1": "N142 4.33 4.99 14.40; N151 0.27 5.22 14.53; Mo159 -0.06 5.22 16.23; Cl160 -0.91 3.05 16.55; Cl161 3.06 3.32 16.78; Cl162 -2.16 6.10 16.57; Cl163 0.87 7.31 16.84; N164 0.87 4.71 18.19; H165 1.73 4.17 17.93; H166 1.13 5.52 18.73; H167 0.27 4.10 18.74", "saddle 2": "N142 4.26 4.93 14.45; N151 0.19 5.25 14.42; Mo159 0.13 5.18 16.16; Cl160 -0.38 2.89 16.57; Cl161 4.57 2.41 17.04; Cl162 -2.10 5.72 16.77; Cl163 0.72 7.35 16.85; N164 1.91 4.67 16.90; H165 3.84 3.31 16.47; H166 2.42 5.38 17.40; H167 1.95 3.78 17.40", "the path's end": "N142 4.41 4.80 14.49; N151 0.14 5.33 14.37; Mo159 0.11 5.26 16.13; Cl160 -0.15 2.95 16.51; Cl161 4.43 2.61 16.42; Cl162 -2.18 5.54 16.76; Cl163 0.40 7.52 16.82; N164 1.92 5.02 16.78; H165 4.48 4.00 15.26; H166 2.42 5.77 17.25; H167 2.35 4.12 16.97"}, "notes_on_the_results": {"doubts": ["By the path's end, N142–H165 formed too. The equation doesn't show that, and the energies include it."]}, "run_times": ["search for the lowest product with the learned potential PET-MAD and D3(BJ), 2 runs (165 to 167 atoms): 497 to 632 s each on 16 vCPUs (AMD EPYC, Intel Xeon).", "first guesses at the step's saddles with the learned potential PET-MAD and D3(BJ), 2 runs (165 to 167 atoms): 543 to 776 s each on 16 vCPUs (AMD EPYC).", "relaxations with a learned potential, and not DFT, 3 runs (163 to 167 atoms): 17 to 47 s each on one shared H100.", "checks of the proposed structures with the learned potential PET-MAD and D3(BJ), 3 runs (165 to 167 atoms): 46 to 237 s each on 8 vCPUs (AMD EPYC, Intel Xeon).", "r²SCAN+rVV10 relaxation in our DFT code, with the learned potential PET-MAD choosing the steps, 12 runs (159 to 167 atoms): 32 to 207 s each on 16 vCPUs (AMD EPYC).", "r²SCAN+rVV10 single point in our DFT code, with a search for lower electronic states, 17 runs (159 to 167 atoms): 38 to 188 s each on 16 vCPUs (AMD EPYC).", "r²SCAN+rVV10 relaxation of a molecule in our DFT code, with the learned potential PET-MAD choosing the steps, 3 runs (2 to 6 atoms): 14 to 71 s each on 8 vCPUs (AMD EPYC).", "r²SCAN+rVV10 single point of a molecule in our DFT code, with a search for lower electronic states, 3 runs (2 to 6 atoms): 14 to 48 s each on 8 vCPUs (AMD EPYC).", "search for the step's paths with the learned potential PET-MAD and D3(BJ) (167 atoms): 8,156 s on 16 vCPUs (Intel Xeon).", "searches for saddles and their ends with a learned potential, and not DFT, 3 runs (167 atoms): 31 to 540 s each on one shared H100.", "turning groups about their bonds, with no energies: 5 s on 4 vCPUs (AMD EPYC).", "r²SCAN+rVV10 search for saddles and their ends in our DFT code, with the learned potential PET-MAD choosing the steps (167 atoms): 3,694 s on 16 vCPUs (AMD EPYC).", "rev-vdW-DF2 single point of a molecule in our DFT code, with a search for lower electronic states, 2 runs (2 to 4 atoms): 11 to 12 s each on 8 vCPUs (AMD EPYC).", "RPBE single point of a molecule in our DFT code, with a search for lower electronic states, 2 runs (2 to 4 atoms): 7 to 9 s each on 8 vCPUs (AMD EPYC).", "HSE06-D3(BJ) single point of a molecule in our DFT code, with a search for lower electronic states, 2 runs (2 to 4 atoms): 13 to 15 s each on 8 vCPUs (AMD EPYC).", "ωB97M-V single point of a molecule in our DFT code, with a search for lower electronic states, 2 runs (2 to 4 atoms): 31 to 38 s each on 8 vCPUs (AMD EPYC).", "rev-vdW-DF2 single point in our DFT code, with a search for lower electronic states (163 atoms): 63 s on 16 vCPUs (AMD EPYC).", "RPBE single point in our DFT code, with a search for lower electronic states (163 atoms): 66 s on 16 vCPUs (AMD EPYC).", "HSE06-D3(BJ) single point in our DFT code, with a search for lower electronic states (163 atoms): 15 s on one H100.", "ωB97M-V single point in our DFT code, with a search for lower electronic states (163 atoms): 40 s on one H200.", "rev-vdW-DF2 single points on 5 structures in our DFT code, with a search for lower electronic states (167 atoms): 380 s on 16 vCPUs (AMD EPYC).", "RPBE single points on 5 structures in our DFT code, with a search for lower electronic states (167 atoms): 311 s on 16 vCPUs (AMD EPYC).", "HSE06-D3(BJ) single points on 5 structures in our DFT code, with a search for lower electronic states (167 atoms): 64 s on one H200.", "ωB97M-V single points on 5 structures in our DFT code, with a search for lower electronic states (167 atoms): 183 s on one H200.", "r²SCAN+rVV10 force constants by finite differences in our DFT code, 6 runs (163 to 167 atoms): 535 to 953 s each on 16 vCPUs (AMD EPYC).", "r²SCAN+rVV10 force constants by finite differences in our DFT code, 2 runs (2 to 4 atoms): 26 to 47 s each on 8 vCPUs (AMD EPYC)."]}